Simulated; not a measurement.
{"formula": "Rb2TlMn2F7", "space_group": "I4/mmm", "property": "effective masses", "method": {"name": "r²SCAN+U without spin–orbit coupling or phonons, as the bare bands' conductivity masses, averaged over each edge's carriers at 300 K", "program": "The DFT code and BoltzTraP2 26.3.1"}, "notes": ["A carrier's mass is the harmonic mean over directions.", "The distance to the next band is the least at one k-point, among the states within 0.1 eV of the edge.", "The masses are averaged over magnetic domains.", "Spin–orbit coupling on its heavy atoms can change the masses markedly.", "The moments are held in their order, which a real crystal may have lost at 300 K. Another order, even of nearly the same energy, can halve or double a heavy mass.", "Values are capped at 50 mₑ. A heavier mass is only rough, and the interpolation's noise can make it far too light.", "These masses can depend strongly on the U, and with the same U two codes differed by a quarter in one of our tests. Real carriers in such a crystal may hop as small polarons, which are left out.", "The remaining notes are on the crystal's structure and ground state.", "In our tests on five chlorides and bromides, the gap in r²SCAN with a U was up to 1.5 eV too narrow. We have tested no fluoride, whose gap may be several eV too narrow.", "With spin–orbit coupling a gap in r²SCAN+U is usually too narrow, so it needn't be nearer the real one than the gap without.", "r²SCAN+U can choose the wrong magnetic order, or give one to a crystal that really has none."], "caution": "Some of these results are doubtful; see the notes after them.", "structure": {"cell": {"a": 4.238, "c": 22.319}, "sites": [["Rb", "4e", 0, 0, 0.1855], ["Tl", "2a", 0, 0, 0], ["Mn", "4e", 0, 0, 0.4045], ["F", "2b", 0, 0, 0.5], ["F", "4e", 0, 0, 0.3103], ["F", "8g", 0, 0.5, 0.0953]], "relaxed_in": "r²SCAN+U (U = 1.7 eV on Mn)", "starting_structure": "a calculated one from the Alexandria database"}, "values": {"electron_mass_mₑ": 0.75, "electron_masses_by_direction_mₑ": {"in the ab plane": 0.52, "along c": 7.7}, "electron_density_of_states_mass_mₑ": 2.7, "effective_density_of_conduction_states_at_300_K_per_cm3": 1.1e+20, "distance_to_the_next_conduction_band_of_its_spin_eV": 0.0, "hole_mass_mₑ": 42, "hole_masses_by_direction_mₑ": {"in the ab plane": 28, "along c": "over 50"}, "hole_density_of_states_mass_mₑ": 29, "effective_density_of_valence_states_at_300_K_per_cm3": 3.9e+21, "distance_to_the_next_valence_band_of_its_spin_eV": 0.0}, "ground_state": {"method": "r²SCAN+U", "program": "dft", "energy_above_hull_meV_per_atom": 22, "magnetic_order": "antiferromagnetic"}, "notes_on_the_results": {"notes": ["Two bands of one spin meet at the conduction bottom, to within 5 meV.", "Holes: 28.5 mₑ in the ab plane and 640 along c, with a harmonic mean of 41.8. Their density-of-states mass, with all bands and valleys, is 29.0 mₑ. At the edge's own wavevector, the next band of its spin lies 0.04 eV lower. Among the states within 0.1 eV of the edge, that vertical distance falls to zero.", "The magnetic cell is twice as large as the crystal's primitive cell. That folds the bands, so the next band can be the same one, brought from another wavevector."], "on_the_method": {"known_error": "We have no test on magnets or on bands as narrow as its holes', whose masses depend strongly on the functional and the U, and whose real carriers often hop as small polarons."}}, "run_times": {"this_property": ["r²SCAN+U single point with band energies, 7 runs (24 atoms, 100 k-points, spin-polarised): from 12 s (bands at 1 k-point) to 2.1 min (bands at 241 k-points) on 16 vCPUs, summing to 7.8 min.", "BoltzTraP2, band interpolation and Boltzmann transport (24 atoms, 12 bands, 736 irreducible k-points): 28 s on 4 vCPUs (AMD EPYC).", "Together these used 2.1 vCPU-hours."]}}